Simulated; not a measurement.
{"formula": "SrCoRuO5", "space_group": "C2/c", "property": "magnetic ground state among collinear orders", "method": {"name": "r²SCAN+U (U = 2.3 eV on Co)", "program": "dft", "known_error": "On oxides and halides with a U in our tests, it told rightly whether a magnet has a net moment or is an antiferromagnet in 158 of 184, missed measured ordered moments by 0.3 μB on average, and gave an order to 10 of 11 that really have none. Its competing phases and elements may have used any of our builds. Put on one zero, their energies agreed within 0.13 meV per atom in nine of ten, but about one magnetic run in fifty ended in another state."}, "notes": ["The moments are spins alone, and a site's is that within a sphere whose radius is about 0.4 of its atom's shortest bond. That holds only a third to three quarters of a 4d or 5d ion's spin.", "A label such as O1 counts that element's sites, in the structure's order."], "caution": "Some of these results are doubtful; see the notes after them.", "values": {"magnetic_order": "ferrimagnetic", "kind_of_order_is_decided_in_this_method": true, "net_moment_μB_per_formula_unit": 1.0, "magnetisation_T": 0.11, "site_moments_μB": {"Co": 2.71, "Ru": -1.45, "O1": -0.24, "O2": 0.04, "O3": 0.09}, "list_of_orders": [{"order": "the ground state's order (spins opposed in all of the Co–Ru pairs at 3.47 Å, all at 3.56 Å, none of the Ru–Ru pairs at 3.63 Å and none of the Co–Co pairs at 4.10 Å)", "energy_meV_per_magnetic_atom": -239}, {"order": "spins opposed in half of the Co–Ru pairs at 3.47 Å, all at 3.56 Å, all of the Ru–Ru pairs at 3.63 Å and half of the Co–Co pairs at 4.10 Å", "energy_meV_per_magnetic_atom": -225}, {"order": "spins opposed in all of the Co–Ru pairs at 3.47 Å, half at 3.56 Å, none of the Ru–Ru pairs at 3.63 Å and half of the Co–Co pairs at 4.10 Å", "energy_meV_per_magnetic_atom": -193}, {"order": "parallel spins", "energy_meV_per_magnetic_atom": 0}]}, "structure": {"cell": {"a": 6.588, "b": 9.244, "c": 7.278, "beta": 111.84}, "sites": [["Sr", "4e", 0, 0.3326, 0.25], ["Co", "4e", 0, 0.6835, 0.25], ["Ru", "4a", 0, 0, 0], ["O", "4e", 0, 0.0677, 0.25], ["O", "8f", 0.094, 0.1935, 0.598], ["O", "8f", 0.1954, 0.4408, 0.9267]], "relaxed_in": "r²SCAN+U (U = 2.3 eV on Co)", "starting_structure": "a calculated one from the Alexandria database"}, "ground_state": {"method": "r²SCAN+U", "program": "dft", "energy_above_hull_meV_per_atom": 37}, "notes_on_the_results": {"notes": ["By their coarse meshes of k-points, the list's energies can be several meV off.", "In a separate calculation of its elastic constants at 0 K, a strain lowered the structure's energy, so it came out mechanically unstable. These values are for it undistorted.", "Spins are opposed in all of the Co–Ru pairs at 3.45 Å and in all at 3.55 Å. The pairs that O bridges at over 140° are Ru–O–Ru at 3.64 Å (142°), all parallel.", "This is the lowest state found from 13 collinear starts. The list's distances and energies, per Co or Ru atom, are from rougher runs with fewer k-points, on the structure relaxed from parallel spins. With the two compared states relaxed and with the full k-points, this state lies 254 meV per Co or Ru atom below parallel spins. The list leaves out further states, from −193 up. In the list, the state at 0 is a metal.", "The electrons with a U may settle in several states, and this is the lowest that a search found in this cell.", "The crystal has moments on Ru, which has no U, and in our tests on such compounds the gap in r²SCAN+U was typically a third of HSE06's.", "The ground state leaves out spin–orbit coupling, which is strong on Ru, and can change or remove the moments, and with them the order and any gap."]}}